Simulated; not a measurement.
{"material": "amorphous Sb₅₆Se₄₄", "family": "infrared chalcogenide glasses", "design": {"base": "Se", "second": "Sb", "second_percent": 56, "third": null, "third_percent": 0, "fourth": null, "fourth_percent": 0}, "nominal_atomic_percent": {"Sb": 56.0, "Se": 44.0}, "method": "One cell of this glass, which learned potentials quenched from the melt and DFT then relaxed. One cell's values scatter about the glass's. The melts were cooled under a load, which was chosen to bring six trial glasses near their measured densities. So fast a quench leaves more disorder than a real glass has, and the composition may really crystallise or unmix. VASP then calculated the cells in r²SCAN+rVV10 at one k-point, without spin. A cell counts as relaxed if no force is over 0.15 eV/Å. A learned potential proposes how the ions follow a strain or a field, and directions in which it slides are pinned. That can leave one cell's modulus a fifth too high. The moduli are Voigt's averages, an upper bound. Neighbours are counted within 0.4 Å of the sum of their covalent radii but not across four-membered rings, and their means are over the atoms. The mean bond length averages each kind of bond's median. The formation energy is from the elements' crystals and molecules, whose runs had their own cutoff and k-meshes, with no correction. The electrons' responses are plain r²SCAN's. The spectrum is of independent electrons on a finer mesh, with the empty bands raised by HSE06's shift. Tauc's line is fitted where α is 100,000 to 400,000 per cm. The index is at 1550 nm, from that spectrum alone. The index leaves out the defects' absorption, below the Tauc gap or under 0.25 eV in r²SCAN. A nearly gapless cell's index can be a fifth from the others'.", "check_against_measurements": {"summary": "Against measurements on chalcogenide films and glasses, this method's mean error, and its root-mean-square error in a change, were: density 3% low and 4% (32 cases, and 1 with no value); Young's modulus 14% low and 20% (32 cases); index 7% high and 11% (18 cases); dielectric constant κ 4% high and 24% (8 cases, and 2 with no value); Tauc gap 22% low and 29% (27 cases). Over amorphous materials of all sorts, they were 1% high and 2% for 50 bond lengths, and 1% high and 13% for 53 coordination numbers. Between like materials the Tauc gap did no better than predicting no change. There were too few cases to judge dielectric constant κ. No formation energy or thermal conductivity was compared.", "properties": {"density": {"bar": "met", "least_change_taken_as_resolved": "10%"}, "Young's modulus": {"bar": "missed, with an error in a change of 20%, against a bar of 13% and 44% for predicting no change", "least_change_taken_as_resolved": "22%"}, "refractive index": {"bar": "missed, with an error in a change of 11%, against a bar of 3.5% and 22% for predicting no change", "least_change_taken_as_resolved": "13%"}, "mean bond length": {"bar": "missed, with an error in a change of 2.7% among films, against a bar of 2% and 22% for predicting no change", "least_change_taken_as_resolved": "4%"}, "mean coordination number": {"bar": "missed, with an error in a change of 13% (15% among films), against a bar of 10% and 69% for predicting no change", "least_change_taken_as_resolved": "17%"}}, "failed": {"Tauc gap, between like materials": "an error in a change of 29%, against a bar of 9% and 24% for predicting no change"}}, "atoms_in_the_cell": {"Sb": 56, "Se": 44}, "density_g_per_cm3": 5.525, "youngs_modulus_gpa": 21.628, "mean_coordination": 2.66, "mean_bond_length_angstrom": 2.725, "formation_energy_ev_per_atom": -0.093, "refractive_index": 4.107, "tauc_gap_ev": 0.785, "bulk_modulus_gpa": 18.365, "shear_modulus_gpa": 8.295, "hse06_gap_between_levels_at_gamma_ev": 0.986, "failures": ["It gave no response to a field. The electrons didn't reach self-consistency."], "structure_from_the_learned_potential": {"cubic_cell_side_angstrom": 14.308, "positions_angstrom": {"Sb": [[8.735, 3.733, 7.448], [5.187, 2.476, 11.729], [12.409, 7.499, 12.243], [13.219, 10.168, 13.828], [2.789, 6.145, 5.251], [6.887, 12.145, 5.776], [13.949, 8.635, 8.228], [2.173, 9.065, 13.129], [13.982, 7.156, 0.379], [11.556, 11.358, 3.108], [10.286, 10.936, 6.917], [2.452, 2.087, 12.598], [13.893, 8.45, 4.235], [14.212, 10.697, 2.237], [3.493, 0.384, 0.433], [3.204, 4.664, 0.705], [8.616, 13.356, 1.682], [4.153, 6.017, 11.184], [14.035, 12.724, 12.749], [4.711, 10.297, 2.539], [9.85, 1.061, 12.716], [8.31, 1.904, 2.288], [2.1, 11.596, 11.481], [3.801, 7.488, 1.246], [10.376, 10.532, 14.041], [9.066, 5.176, 12.49], [3.913, 14.26, 4.341], [12.89, 0.898, 1.111], [6.939, 8.798, 7.616], [8.279, 7.74, 3.322], [10.086, 10.366, 11.165], [6.056, 1.655, 0.03], [1.239, 5.284, 12.96], [7.493, 13.76, 13.36], [6.152, 0.89, 7.999], [5.877, 4.061, 5.465], [10.956, 6.882, 6.207], [12.483, 12.411, 8.829], [4.344, 12.424, 13.138], [5.97, 10.697, 9.586], [13.205, 3.968, 13.954], [2.231, 1.813, 8.058], [9.465, 1.333, 8.927], [9.802, 2.201, 5.198], [1.617, 12.435, 4.592], [2.002, 5.575, 8.685], [2.525, 0.132, 10.407], [6.022, 4.474, 2.619], [6.474, 5.304, 9.591], [2.199, 9.807, 7.581], [6.286, 7.771, 14.096], [4.749, 8.731, 11.872], [12.871, 14.208, 5.92], [0.107, 3.903, 3.89], [12.177, 2.464, 8.984], [11.432, 6.032, 1.446]], "Se": [[1.04, 3.469, 9.767], [6.79, 10.092, 1.045], [6.817, 1.628, 5.314], [8.489, 6.404, 5.563], [13.228, 1.613, 12.856], [10.801, 5.156, 8.191], [4.563, 2.984, 8.303], [8.318, 5.536, 1.881], [0.368, 5.873, 6.66], [5.301, 10.08, 5.983], [8.441, 2.979, 11.206], [5.18, 6.93, 7.905], [1.225, 6.236, 3.099], [5.102, 6.828, 3.52], [8.197, 6.894, 10.684], [12.489, 2.472, 6.347], [12.581, 10.701, 5.463], [10.924, 13.386, 0.258], [5.257, 4.913, 13.279], [7.544, 10.624, 11.667], [10.143, 7.841, 13.559], [11.633, 13.979, 3.643], [1.312, 12.223, 7.224], [10.87, 8.167, 2.973], [9.774, 14.274, 6.578], [13.759, 0.319, 9.443], [0.762, 7.312, 10.209], [11.642, 4.946, 11.724], [0.774, 0.594, 4.682], [11.923, 4.535, 3.617], [9.976, 2.713, 0.462], [0.675, 2.837, 1.597], [8.814, 10.56, 4.817], [7.749, 12.188, 8.276], [2.935, 10.971, 0.608], [5.568, 12.827, 2.86], [3.364, 3.571, 4.719], [5.15, 14.18, 10.604], [4.35, 13.641, 6.927], [13.52, 10.458, 10.187], [10.359, 8.641, 8.108], [10.631, 12.864, 10.602], [0.487, 13.445, 0.866], [2.047, 9.17, 5.016]]}}, "structure_relaxed_by_dft": {"cubic_cell_side_angstrom": 14.571, "positions_angstrom": {"Sb": [[9.073, 3.534, 6.917], [5.205, 2.433, 11.92], [12.489, 7.639, 12.323], [13.29, 10.386, 14.086], [3.148, 6.248, 4.989], [7.196, 12.293, 6.116], [14.195, 8.765, 8.227], [2.2, 8.873, 13.011], [14.259, 7.347, 0.055], [11.792, 11.487, 3.287], [10.64, 10.955, 7.166], [2.449, 2.093, 12.784], [14.186, 8.469, 4.178], [14.36, 10.751, 2.207], [3.455, 0.622, 0.545], [3.21, 5.22, 0.604], [8.852, 13.768, 1.865], [4.247, 6.003, 11.145], [14.323, 12.87, 13.045], [4.993, 10.658, 2.802], [9.88, 1.218, 13.107], [8.564, 1.994, 2.59], [2.252, 11.66, 12.224], [3.414, 8.133, 0.971], [10.452, 10.687, 14.33], [9.183, 5.21, 12.567], [4.162, 14.427, 4.694], [12.97, 0.853, 1.165], [7.132, 8.843, 7.954], [8.475, 7.947, 3.377], [10.146, 10.684, 11.435], [6.039, 1.861, 0.033], [1.186, 5.295, 13.114], [7.564, 14.154, 13.86], [6.02, 0.935, 8.216], [6.023, 4.049, 5.594], [11.084, 6.951, 6.343], [12.723, 12.681, 9.125], [4.317, 12.681, 13.994], [6.175, 10.885, 9.82], [13.612, 3.956, 14.463], [1.958, 1.646, 8.474], [9.698, 1.226, 8.589], [10.637, 2.178, 4.77], [1.771, 12.684, 4.589], [1.735, 5.653, 8.565], [2.495, 14.551, 10.827], [6.161, 4.614, 2.743], [6.585, 5.305, 9.604], [2.207, 9.878, 7.463], [6.098, 8.059, 14.401], [4.847, 8.722, 11.848], [13.348, 14.418, 6.093], [0.089, 4.144, 4.006], [12.327, 2.441, 9.102], [11.664, 6.291, 1.341]], "Se": [[0.892, 3.583, 9.912], [6.776, 10.382, 0.937], [6.774, 1.589, 5.549], [8.598, 6.628, 5.632], [13.298, 1.724, 13.202], [10.863, 5.079, 8.135], [4.307, 2.89, 8.312], [8.394, 5.792, 1.905], [14.549, 6.251, 6.766], [5.663, 10.176, 6.223], [8.632, 3.033, 11.285], [5.212, 7.085, 8.138], [1.26, 6.342, 3.039], [5.263, 6.993, 3.597], [8.188, 6.96, 10.829], [13.217, 2.417, 6.669], [12.885, 10.729, 5.553], [11.034, 13.687, 0.284], [5.209, 5.041, 13.399], [7.633, 11.005, 11.981], [10.3, 8.034, 13.768], [12.225, 14.073, 3.697], [1.359, 12.324, 7.189], [11.049, 8.37, 2.883], [10.227, 14.561, 6.306], [13.847, 0.376, 9.902], [0.693, 7.415, 10.204], [11.756, 5.123, 11.913], [1.029, 0.593, 4.916], [12.234, 4.898, 3.596], [10.1, 2.83, 0.613], [0.63, 2.855, 1.778], [9.141, 10.72, 5.097], [8.149, 12.27, 8.578], [3.025, 11.543, 1.37], [5.966, 13.098, 3.263], [3.582, 3.704, 4.482], [5.124, 14.424, 10.83], [4.526, 13.62, 7.185], [13.964, 10.767, 10.287], [10.648, 8.652, 8.343], [10.884, 13.142, 10.95], [0.383, 13.725, 0.871], [2.096, 9.291, 4.916]]}}, "run_times": ["melt and quench on a learned NEP in LAMMPS, and an anneal on PET-MAD-S 1.6, 6 runs (100 atoms): 793 to 843 s each on 4 vCPUs (AMD EPYC, Intel Xeon).", "r²SCAN+rVV10 relaxation in VASP, 6 runs (100 atoms): 582 to 1,592 s each on 16 vCPUs (AMD EPYC).", "r²SCAN response to a field in VASP, 3 runs (100 atoms): 1,506 to 3,142 s each on 16 vCPUs (AMD EPYC, Intel Xeon).", "r²SCAN+rVV10 force constants in VASP, 3 runs (100 atoms): 389 to 1,102 s each on 16 vCPUs (AMD EPYC, Intel Xeon).", "r²SCAN+rVV10 elastic constants in VASP, 6 runs (100 atoms): 671 to 947 s each on 16 vCPUs (AMD EPYC, Intel Xeon).", "HSE06 levels in VASP, 4 runs (100 atoms): 170 to 463 s each on 16 vCPUs (AMD EPYC, Intel Xeon).", "r²SCAN optical spectrum in VASP, 4 runs (100 atoms): 424 to 1,229 s each on 16 vCPUs (AMD EPYC, Intel Xeon).", "r²SCAN response to a field in VASP, with no result: 4,838 s on 16 vCPUs (Intel Xeon)."]}